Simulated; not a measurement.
{"formula": "La3RuBr3", "space_group": "I4_132", "property": "orbital make-up of the electronic states", "method": {"name": "r²SCAN+rVV10, with Löwdin's projections of the states", "program": "our DFT code", "known_error": "In our tests on 61 crystals, our DFT code and VASP agreed within 0.05 eV on a centre and 1 point on a share nine times in ten, but another choice of orbitals often changes a share by 10 to 60% of itself, and typically moves a centre by 0.1 eV, or by 0.3 for an early metal's d and 0.7 for a metal's p."}, "notes": ["Our DFT code projects the states on free atoms' orbitals, made orthogonal by Löwdin's method, and our own script averages over energy, so counts and shares are approximate.", "A shell's centre is the mean energy of the middle 80% of its filled states, over all its element's atoms, and its marks are the means around their 10% and 90% points. Its count includes its share of the bonds, so a formally empty shell has one too.", "Energies are from the Fermi level, and states are counted down to −12 eV, or −17 for La 5d and Br 4p. A shell may have gaps between its marks, so its centre is a mean and needn't be a level. Weight in a distant band can pull a mark far out, and the centre too.", "Densities of states are of both spins, and are converged to about 5%, except beside narrow peaks and in dips. Those at the Fermi level are averaged over about 0.1 eV, so beside a steep edge they take in its tail.", "The rest of the states lies in shells that aren't named, such as most elements' outer s, or in no orbital, as between the atoms. Most metals' empty p shells aren't projected on, so their neighbours' counts and shares take in part of that weight.", "The d shell of La is wide enough to take in part of the neighbours' states, so its weight in the filled states and at the Fermi level can be too high.", "The f shell of La is empty in the free atom, so its count is mixed in from other states, and its weight in the filled states and at the Fermi level depends much on the projection.", "These states are calculated without spin–orbit coupling, which would split Br 4p.", "The remaining notes are on the crystal's structure and ground state.", "A real form can lie above another if it is made at high pressure or temperature. DFT can also misrank two forms, as r²SCAN puts rutile above anatase, and hcp Co above bcc."], "values": {"filled_shells": {"La 5d": {"electrons_per_atom": 1.9, "centre_eV": -2.47, "lower_mark_eV": -5.6, "upper_mark_eV": -0.1}, "La 4f": {"electrons_per_atom": 0.2, "centre_eV": -2.19, "lower_mark_eV": -4.9, "upper_mark_eV": -0.7}, "Ru 4d": {"electrons_per_atom": 7.4, "centre_eV": -2.02, "lower_mark_eV": -2.7, "upper_mark_eV": -1.6}, "Br 4p": {"electrons_per_atom": 5.3, "centre_eV": -5.11, "lower_mark_eV": -5.7, "upper_mark_eV": -4.4}}, "states_at_the_fermi_level_per_eV_per_atom": 0.6, "mean_states_per_eV_per_atom_in_ranges_from_the_fermi_level": {"−1.5 to 0 eV": 0.29, "−0.3 to 0 eV": 0.84, "0 to 0.3 eV": 0.43, "0 to 1.5 eV": 0.57}, "shares_at_the_fermi_level_percent": {"La 5d": 73, "Br 4p": 5, "La 4f": 5, "Ru 4d": 3, "the rest": 14}, "states_at_the_fermi_level_per_eV_per_atom_of_its_element": {"La 5d": 1.02, "La 4f": 0.064, "Ru 4d": 0.12, "Br 4p": 0.073}}, "structure": {"cell": {"a": 12.059}, "sites": [["La", "24g", 0.125, 0.1104, 0.3604], ["Ru", "8a", 0.125, 0.125, 0.125], ["Br", "24h", 0.125, 0.3845, 0.8655]], "relaxed_in": "r²SCAN+rVV10", "starting_structure": "a measured one from the Crystallography Open Database"}, "ground_state": {"method": "r²SCAN+rVV10", "program": "our DFT code", "energy_above_hull_meV_per_atom": 11, "magnetic_order": "none"}, "notes_on_the_results": {"notes": ["Within 1.5 eV of the Fermi level the density of states, per eV and atom and averaged over about 0.1 eV, is highest (1.24) at the upper end of that range. Unaveraged, it is under 0.002, as in a gap or a very light band, from about −1.13 to −0.38 eV.", "The remaining notes are on the crystal's structure and ground state.", "The crystal lies 11 meV per atom above another structure of this formula, one built by analogy with a form of Pr₃RuBr₃, in space group P2_1/m."]}, "run_times": {"this_property": ["Our DFT code, r²SCAN+rVV10 single point with density of states (28 atoms, 4×4×4 k-mesh, 8×8×8 k-mesh for the density of states): 2.0 min on 16 vCPUs (AMD EPYC)."]}}